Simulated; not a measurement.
{"formula": "Sr5BiNi2O10", "space_group": "I4/mmm", "property": "band gap", "method": {"name": "HSE06, without phonons or spin–orbit coupling", "program": "dft", "known_error": "In our tests HSE06 and r²SCAN disagreed on which magnets are half-metals, as on Co₂MnSi and Co₂FeSi, and we have no test of one spin's gap against measurement."}, "notes": ["HSE06 exaggerates a metal's splitting of the spins, and can make a half-metal of one that really has no such gap, or no moments.", "The calculation keeps the crystal's symmetry, so it could miss a gap that needs orbitals or charges to order, or atoms to pair.", "The remaining notes are on the crystal's structure and ground state.", "r²SCAN+U can choose the wrong magnetic order, or give one to a crystal that really has none."], "caution": "The crystal's structure or ground state is in some doubt; see the notes after the results.", "values": {"band_gap_eV": 0.0, "gap_of_one_spin_eV": 2.13, "sizes_of_the_largest_moments_within_atomic_spheres_μB": {"Ni": 1.01, "O": 0.17}}, "structure": {"cell": {"a": 5.312, "c": 17.667}, "sites": [["Sr", "2a", 0, 0, 0], ["Sr", "8g", 0, 0.5, 0.151], ["Bi", "2b", 0, 0, 0.5], ["Ni", "4e", 0, 0, 0.2463], ["O", "4c", 0, 0.5, 0], ["O", "4e", 0, 0, 0.1353], ["O", "4e", 0, 0, 0.3751], ["O", "8f", 0.25, 0.25, 0.25]], "relaxed_in": "r²SCAN+U (U = 2.4 eV on Ni)", "starting_structure": "a calculated one from the Materials Project"}, "ground_state": {"method": "r²SCAN+U", "program": "dft", "energy_above_hull_meV_per_atom": 67, "band_gap_eV": 0.0, "band_gap_with_spin_orbit_eV": 0.0, "magnetic_order": "ferromagnetic"}, "notes_on_the_results": {"notes": ["It is a half-metal in HSE06: the minority spin has a gap of 2.13 eV, with the Fermi level about 0.2 eV above the gap's lower edge.", "In r²SCAN+U it isn't a half-metal.", "The remaining notes are on the crystal's structure and ground state.", "The crystal comes out as a metal with its U, which suits insulators: a U favours moments, and an order of charges or orbitals that would open a gap can be missed."]}, "run_times": {"this_property": ["HSE06 single point with band energies, with its SCF unconverged (18 atoms, 75 k-points, bands at 9 k-points, spin-polarised): 80 s on 16 vCPUs (AMD EPYC).", "HSE06 single point with band energies, 2 runs (18 atoms, 75 k-points, bands at 9 k-points, spin-polarised): 8.3 to 11 min each on 16 vCPUs (AMD EPYC).", "PBEsol+U single point, 6 runs (18 atoms, 9 k-points, spin-polarised): 5 to 13 s each on 4 vCPUs, summing to 53 s.", "PBEsol+U search for the lowest filling of the orbitals (18 atoms, 9 k-points, spin-polarised, light settings): 17 s on 4 vCPUs (Intel Xeon).", "Together these used 5.7 vCPU-hours."]}}